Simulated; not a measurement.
{"material": "Ho on c-BN(110)", "family": "contacts to nitride semiconductors", "design": {"semiconductor": "c-BN", "face": "(110)", "contact": "Ho"}, "name": "Ho on c-BN(110)", "semiconductor": "c-BN", "semiconductor_face": "(110)", "contact": "Ho", "contact_structure": "hcp", "contact_space_group": "P6_3/mmc", "spin": "none, so any magnetic order is left out", "terminating_element": null, "segregated_element": null, "method": "Periodic cells of alternating semiconductor and contact, each with two interfaces and its own orientation of the contact, which takes the strain. The learned potential PET-MAD chose each cell's endings and arrangement. Our DFT code then relaxed all but the semiconductor's middle in r²SCAN (PAW, 480 eV). That build's own runs of the bulk crystals set its energies and levels against tables of the crystals' lattices, energies of formation and HSE06 band edges. Those tables and the comparison with measurements were made beforehand, with older builds of our DFT code. A barrier joins r²SCAN's Fermi level to the bulk's HSE06 band edges through the electrostatic potential in that middle, with spin–orbit coupling in the valence edge. It and the interface energy are means of the cell's two interfaces. The interface energy is against the bulk semiconductor and the strained contact, whose strain energy is r²SCAN's, at the chemical potentials given, which are in the middle of any range that is left free, and against the pure element for any added atoms. What any stress in that crystal adds to their difference is taken out. The comparison with measurements doesn't test that strain energy. The interface energy with no reservoir has each cell at the potentials that favour it least, of those that the two crystals allow. A relaxation has settled once its forces are under 0.12 eV/Å and the next step promises under 0.03 eV, or once they are under 0.35 eV/Å and two steps have gained under 0.03 eV.", "check_against_measurements": {"summary": "This method failed its comparison with measurements on such contacts. Against published electron barriers of 13 contacts on GaN and AlN, it was 1.16 eV off (root mean square), though studies of n-type and p-type layers differ by more than that among themselves. Within one study, the difference between two contacts was 1.00 eV off, which is worse than the 0.42 eV of predicting none. AlGaN₂, BN, most compounds and interface energies are unchecked. That comparison came before the search was made to favour stoichiometric faces, and a rerun of most of its cases was still worse than predicting none. The calculated gaps of GaN and AlN are 3.15 and 5.61 eV, against a measured 3.43 (Liu et al., MRS Proceedings) and 6.02 (Physical Review B 82, 075208, 2010). So these values are this method's, and aren't known to be a real contact's.", "properties": {}}, "notes": ["the 4f electrons of Ho are held in the core, as for a trivalent atom", "every interface is clean and at 0 K; the search lets the outer 3 to 4 Å of each crystal mix, which for a reactive metal can take up most or all of the contact, as that may be only 11 Å thick", "the search is short and can miss the lowest arrangement, and the barriers have no image lowering or band bending", "the k-mesh is shifted to leave out the zone's centre, so states at a band's very edge aren't sampled; a negative barrier means that the Fermi level lies in the band, and its size is rough", "VASP supplied the band edges' small steps from the k-mesh to the true extrema, and the spin–orbit shift", "the learned potential was given Y in place of Ho", "in choosing the cells, any more or less N than a stoichiometric face has was priced at whichever end of the semiconductor's range of chemical potentials favours it least"], "caution": "Some of these results are doubtful; see the notes after them.", "electron_barrier_eV": 3.16, "hole_barrier_eV": 2.63, "hse06_band_gap_eV": 5.78, "interface_energy_J_per_m2": 0.66, "interface_energy_with_no_reservoir_J_per_m2": 1.81, "values_are": "means over the cells", "cells_without_a_result": 0, "barrier_standard_error_eV": 0.27, "barrier_standard_error_is": "from the 0.27 eV by which such a contact's cells usually scatter", "chemical_potentials_against_the_elements_eV": {"B": -1.32, "N": -1.32, "Ho": 0.0}, "cells": [{"contact_face": "(10-11)", "contact_strains_percent": [6.5, -5.8], "area_angstrom2": 46.2, "formula": "B62Ho20N67", "electron_barrier_eV": 3.16, "hole_barrier_eV": 2.63, "interface_energy_J_per_m2": 0.66, "k_mesh": [4, 4, 1], "largest_force_eV_per_angstrom": 0.207, "relaxation_settled": true, "thickest_mixed_layer_angstrom": 2.2, "contact_atoms": 20, "contact_atoms_over_3.6_angstrom_from_the_semiconductors": 7, "structure_from_the_learned_potential": {"lattice_angstrom": [[-5.11, 3.613, 0.0], [-2.555, -7.227, 0.0], [0.227, 3.026, 30.323]], "species": ["Ho", "Ho", "N", "Ho", "Ho", "N", "Ho", "Ho", "N", "N", "N", "N", "B", "B", "B", "B", "B", "N", "N", "B", "N", "N", "B", "B", "N", "B", "B", "N", "B", "N", "N", "N", "N", "B", "B", "B", "B", "N", "B", "N", "N", "B", "N", "N", "B", "B", "N", "N", "N", "N", "N", "B", "B", "B", "B", "B", "N", "N", "N", "N", "N", "B", "B", "B", "B", "B", "N", "N", "N", "N", "N", "B", "B", "B", "B", "B", "N", "N", "N", "N", "N", "B", "B", "B", "B", "B", "N", "N", "N", "N", "N", "B", "B", "B", "B", "B", "N", "N", "N", "N", "N", "B", "B", "B", "B", "B", "B", "B", "B", "N", "N", "N", "N", "B", "N", "B", "N", "N", "B", "N", "N", "B", "B", "B", "N", "B", "B", "B", "B", "N", "N", "N", "N", "N", "Ho", "Ho", "Ho", "Ho", "N", "Ho", "Ho", "Ho", "Ho", "Ho", "Ho", "Ho", "Ho", "Ho", "Ho"], "cartesian_positions_angstrom": [[-5.311, -1.084, -12.996], [-3.96, 2.523, -12.808], [-4.925, 2.804, -10.843], [-1.206, -2.509, -10.506], [-2.632, -5.792, -10.497], [-3.272, -3.685, -9.625], [-4.391, -1.797, -9.599], [-5.549, -4.726, -9.487], [-6.509, -2.684, -8.483], [-3.852, 0.553, -8.608], [-1.35, 0.781, -8.374], [-1.282, -2.714, -8.229], [-2.773, -3.342, -8.216], [-2.579, -7.037, -8.108], [-2.588, 0.033, -8.119], [-5.138, 0.14, -8.084], [-6.423, -1.824, -7.13], [-5.095, -1.011, -7.143], [-2.616, -4.509, -7.061], [-3.712, -1.957, -7.06], [-5.093, 2.699, -7.054], [-5.13, -4.6, -7.028], [-1.264, -1.819, -6.995], [-3.87, -5.407, -6.996], [-2.538, -0.932, -6.998], [-3.815, 1.938, -6.801], [-5.108, -3.616, -5.773], [-6.39, -2.707, -5.783], [-2.563, -3.646, -5.742], [-3.824, -2.745, -5.743], [-3.851, 0.874, -5.755], [-1.274, -2.74, -5.743], [-3.827, -6.338, -5.733], [-5.12, -0.024, -5.721], [-2.545, -7.197, -5.699], [-2.547, -0.013, -5.714], [-6.389, -1.813, -4.47], [-5.108, -0.923, -4.485], [-3.833, -1.826, -4.47], [-5.111, -4.52, -4.476], [-2.553, -4.529, -4.476], [-3.83, -5.417, -4.45], [-5.103, 2.701, -4.474], [-2.559, -0.916, -4.468], [-1.278, -1.821, -4.462], [-3.825, 1.812, -4.431], [-3.832, -2.71, -3.194], [-3.832, 0.903, -3.194], [-1.278, -2.71, -3.194], [-3.832, -6.323, -3.194], [-6.387, -2.71, -3.194], [-2.555, 0.0, -3.194], [-5.11, -3.613, -3.194], [0.0, 0.0, -3.194], [-2.555, -3.613, -3.194], [-5.11, 0.0, -3.194], [-2.555, -0.903, -1.916], [-5.11, -4.517, -1.916], [-5.11, 2.71, -1.916], [-2.555, -4.517, -1.916], [-5.11, -0.903, -1.916], [-3.832, -5.42, -1.916], [-3.832, -1.807, -1.916], [-6.387, -1.807, -1.916], [-1.278, -1.807, -1.916], [-3.832, 1.807, -1.916], [-3.832, -6.323, -0.639], [-3.832, -2.71, -0.639], [-6.387, -2.71, -0.639], [-1.278, -2.71, -0.639], [-3.832, 0.903, -0.639], [-2.555, -3.613, -0.639], [-2.555, 0.0, -0.639], [-5.11, 0.0, -0.639], [-2.555, -7.227, -0.639], [-5.11, -3.613, -0.639], [-2.555, -4.517, 0.639], [-2.555, -0.903, 0.639], [-5.11, -0.903, 0.639], [-5.11, 2.71, 0.639], [-5.11, -4.517, 0.639], [-1.278, -1.807, 0.639], [-3.832, -5.42, 0.639], [-3.832, 1.807, 0.639], [-6.387, -1.807, 0.639], [-3.832, -1.807, 0.639], [-1.278, -2.71, 1.916], [-3.832, -6.323, 1.916], [-3.832, 0.903, 1.916], [-6.387, -2.71, 1.916], [-3.832, -2.71, 1.916], [-2.555, -7.227, 1.916], [-2.555, -3.613, 1.916], [-5.11, -3.613, 1.916], [-5.11, 0.0, 1.916], [-2.555, 0.0, 1.916], [-5.11, 2.71, 3.194], [-2.555, -4.517, 3.194], [-5.11, -4.517, 3.194], [-5.11, -0.903, 3.194], [-2.555, -0.903, 3.194], [-6.387, -1.807, 3.194], [-1.278, -1.807, 3.194], [-3.832, -1.807, 3.194], [-3.832, 1.807, 3.194], [-3.832, -5.42, 3.194], [-5.109, -3.59, 4.435], [-2.552, 0.006, 4.437], [-5.113, 0.014, 4.442], [-3.819, 0.901, 4.458], [-6.381, -2.72, 4.47], [-1.295, -2.726, 4.472], [-1.298, 0.888, 4.484], [-2.56, -7.235, 4.482], [-3.834, -2.705, 4.495], [-2.564, -3.634, 4.493], [-5.111, 2.659, 5.677], [-2.565, -4.593, 5.693], [-3.846, 1.878, 5.668], [-5.128, -4.473, 5.745], [-5.106, -0.879, 5.75], [-6.413, -1.8, 5.753], [-1.26, -1.822, 5.771], [-3.832, -5.4, 5.766], [-2.548, -0.905, 5.785], [-3.822, -1.81, 5.808], [-5.104, 0.22, 6.775], [-2.557, 0.233, 6.764], [-5.134, -3.345, 6.793], [-3.828, 0.863, 7.072], [-1.138, -2.642, 7.124], [-3.896, -2.676, 7.118], [-6.317, -2.603, 7.148], [-3.98, -6.221, 7.176], [-2.48, -4.269, 7.937], [-5.164, 2.969, 7.958], [-4.788, -2.152, 9.146], [-2.731, 1.126, 9.278], [-3.953, -0.41, 10.181], [-5.647, 0.242, 11.4], [-7.068, -3.449, 11.514], [-3.843, -4.394, 11.944], [-2.627, -0.866, 11.947], [-3.768, 1.572, 14.245], [-5.079, -2.097, 14.23], [-3.247, -6.632, 14.795], [-1.97, -3.05, 14.798], [-3.104, -0.636, 17.112], [-4.339, -4.366, 17.251]]}, "structure_relaxed_in_r2scan": {"lattice_angstrom": [[-5.11, 3.613, 0.0], [-2.555, -7.227, 0.0], [0.018, 2.86, 30.007]], "species": ["Ho", "Ho", "N", "Ho", "Ho", "N", "Ho", "Ho", "N", "N", "N", "N", "B", "B", "B", "B", "B", "N", "N", "B", "N", "N", "B", "B", "N", "B", "B", "N", "B", "N", "N", "N", "N", "B", "B", "B", "B", "N", "B", "N", "N", "B", "N", "N", "B", "B", "N", "N", "N", "N", "N", "B", "B", "B", "B", "B", "N", "N", "N", "N", "N", "B", "B", "B", "B", "B", "N", "N", "N", "N", "N", "B", "B", "B", "B", "B", "N", "N", "N", "N", "N", "B", "B", "B", "B", "B", "N", "N", "N", "N", "N", "B", "B", "B", "B", "B", "N", "N", "N", "N", "N", "B", "B", "B", "B", "B", "B", "B", "B", "N", "N", "N", "N", "B", "N", "B", "N", "N", "B", "N", "N", "B", "B", "B", "N", "B", "B", "B", "B", "N", "N", "N", "N", "N", "Ho", "Ho", "Ho", "Ho", "N", "Ho", "Ho", "Ho", "Ho", "Ho", "Ho", "Ho", "Ho", "Ho", "Ho"], "cartesian_positions_angstrom": [[-5.199, -0.953, -12.861], [-3.839, 2.681, -12.695], [-4.763, 2.948, -10.799], [-1.188, -2.173, -10.387], [-2.503, -5.667, -10.382], [-3.251, -3.603, -9.616], [-4.229, -1.644, -9.609], [-5.453, -4.565, -9.377], [-6.489, -2.646, -8.436], [-3.864, 0.827, -8.315], [-1.32, 0.859, -8.356], [-1.294, -2.67, -8.21], [-2.73, -3.332, -8.203], [-2.586, -6.996, -8.08], [-2.568, -0.002, -8.254], [-5.161, 0.209, -8.046], [-6.412, -1.796, -7.126], [-5.095, -0.964, -7.119], [-2.604, -4.474, -7.055], [-3.726, -1.884, -7.044], [-5.1, 2.739, -7.033], [-5.125, -4.584, -7.011], [-1.271, -1.761, -6.994], [-3.862, -5.384, -7.016], [-2.535, -0.895, -6.989], [-3.819, 1.822, -6.977], [-5.115, -3.629, -5.8], [-6.387, -2.699, -5.786], [-2.566, -3.621, -5.744], [-3.834, -2.721, -5.748], [-3.848, 0.887, -5.733], [-1.268, -2.711, -5.73], [-3.827, -6.329, -5.735], [-5.109, 0.002, -5.712], [-2.545, -7.198, -5.718], [-2.551, 0.0, -5.726], [-6.387, -1.814, -4.489], [-5.109, -0.918, -4.477], [-3.83, -1.818, -4.477], [-5.113, -4.518, -4.468], [-2.552, -4.524, -4.469], [-3.835, -5.417, -4.471], [-5.107, 2.712, -4.467], [-2.552, -0.909, -4.46], [-1.275, -1.809, -4.46], [-3.831, 1.812, -4.46], [-3.832, -2.71, -3.194], [-3.832, 0.903, -3.194], [-1.278, -2.71, -3.194], [-3.832, -6.323, -3.194], [-6.387, -2.71, -3.194], [-2.555, 0.0, -3.194], [-5.11, -3.613, -3.194], [0.0, 0.0, -3.194], [-2.555, -3.613, -3.194], [-5.11, 0.0, -3.194], [-2.555, -0.903, -1.916], [-5.11, -4.517, -1.916], [-5.11, 2.71, -1.916], [-2.555, -4.517, -1.916], [-5.11, -0.903, -1.916], [-3.832, -5.42, -1.916], [-3.832, -1.807, -1.916], [-6.387, -1.807, -1.916], [-1.278, -1.807, -1.916], [-3.832, 1.807, -1.916], [-3.832, -6.323, -0.639], [-3.832, -2.71, -0.639], [-6.387, -2.71, -0.639], [-1.278, -2.71, -0.639], [-3.832, 0.903, -0.639], [-2.555, -3.613, -0.639], [-2.555, 0.0, -0.639], [-5.11, 0.0, -0.639], [-2.555, -7.227, -0.639], [-5.11, -3.613, -0.639], [-2.555, -4.517, 0.639], [-2.555, -0.903, 0.639], [-5.11, -0.903, 0.639], [-5.11, 2.71, 0.639], [-5.11, -4.517, 0.639], [-1.278, -1.807, 0.639], [-3.832, -5.42, 0.639], [-3.832, 1.807, 0.639], [-6.387, -1.807, 0.639], [-3.832, -1.807, 0.639], [-1.278, -2.71, 1.916], [-3.832, -6.323, 1.916], [-3.832, 0.903, 1.916], [-6.387, -2.71, 1.916], [-3.832, -2.71, 1.916], [-2.555, -7.227, 1.916], [-2.555, -3.613, 1.916], [-5.11, -3.613, 1.916], [-5.11, 0.0, 1.916], [-2.555, 0.0, 1.916], [-5.11, 2.71, 3.194], [-2.555, -4.517, 3.194], [-5.11, -4.517, 3.194], [-5.11, -0.903, 3.194], [-2.555, -0.903, 3.194], [-6.387, -1.807, 3.194], [-1.278, -1.807, 3.194], [-3.832, -1.807, 3.194], [-3.832, 1.807, 3.194], [-3.832, -5.42, 3.194], [-5.102, -3.588, 4.447], [-2.545, 0.008, 4.437], [-5.115, 0.013, 4.445], [-3.816, 0.902, 4.456], [-6.372, -2.713, 4.47], [-1.291, -2.723, 4.476], [-1.289, 0.895, 4.485], [-2.55, -7.23, 4.494], [-3.827, -2.695, 4.494], [-2.561, -3.63, 4.503], [-5.106, 2.668, 5.68], [-2.564, -4.591, 5.704], [-3.844, 1.883, 5.681], [-5.125, -4.47, 5.757], [-5.105, -0.871, 5.752], [-6.416, -1.798, 5.759], [-1.252, -1.81, 5.764], [-3.824, -5.397, 5.763], [-2.541, -0.895, 5.786], [-3.818, -1.797, 5.819], [-5.091, 0.235, 6.774], [-2.558, 0.242, 6.756], [-5.133, -3.333, 6.809], [-3.823, 0.881, 7.06], [-1.119, -2.618, 7.117], [-3.907, -2.651, 7.118], [-6.32, -2.591, 7.155], [-3.984, -6.227, 7.19], [-2.503, -4.174, 7.908], [-5.153, 3.012, 7.933], [-4.853, -2.095, 9.146], [-2.728, 1.187, 9.267], [-4.052, -0.3, 10.08], [-5.716, 0.326, 11.323], [-7.065, -3.373, 11.5], [-3.859, -4.351, 11.876], [-2.748, -0.827, 11.889], [-3.812, 1.623, 14.102], [-5.186, -1.996, 14.078], [-3.324, -6.677, 14.685], [-2.107, -2.966, 14.691], [-3.166, -0.545, 16.991], [-4.407, -4.354, 16.932]]}}], "notes_on_the_results": {"notes": ["in cell 1 one or more of the contact's atoms have at least four N neighbours, as in their nitride, which the mixed layer's thickness can miss; the barrier is that of this reacted interface", "in cell 1 the two interfaces together hold much more N than the semiconductor's formula gives, as the search could add and remove atoms; a real contact with less N to draw on could have another barrier", "a thin film of so reactive a metal may not keep the strain whose energy is taken out of the interface energy, and that strain energy is worth about 0.1 J/m², or 23% of the interface energy", "in its cell the two crystals have mixed, so the interface isn't abrupt: the barrier there is that of the mixed layer found, and not of the contact's own crystal and face, and the interface energy includes the heat of that reaction, as far as this thin cell and short search let it go", "the search could add or remove atoms at the chemical potentials given, as if from a reservoir, and the interface energy includes what that gained; had the two crystals been their only source, with pure elements left over, the same cells would give 1.81 J/m², or less if those elements reacted in turn", "the bulk lattices, and any relaxation that isn't's, with its printed forces, are from older builds, which hold a lanthanide's 4f shell in the core by other PAW files: pslibrary's, with an added f projector"]}, "run_times": ["structure search with the learned potential PET-MAD (149 atoms): 1,034 s on 16 vCPUs (AMD EPYC).", "r²SCAN relaxation in our DFT code (149 atoms): 339 s on 16 vCPUs (Intel Xeon).", "r²SCAN single point of a contact's cell in our DFT code (149 atoms): 39 s on 16 vCPUs (AMD EPYC).", "r²SCAN single point of the bulk semiconductor in our DFT code (2 atoms): 2 s on 16 vCPUs (AMD EPYC).", "r²SCAN single points of the bulk references in our DFT code, 3 runs (2 to 12 atoms): 3 to 9 s each on 8 vCPUs (AMD EPYC, Intel Xeon).", "r²SCAN single points of the bulk references in our DFT code (2 atoms): 7 s on 16 vCPUs (AMD EPYC).", "r²SCAN relaxation of the bulk contact, strained and unstrained, in our DFT code (2 atoms): 106 s on 4 vCPUs (Intel Xeon)."]}